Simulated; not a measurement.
{"formula": "V2Rh5Ga", "space_group": "Pbam", "property": "electric field gradients and quadrupole couplings", "method": {"name": "r²SCAN", "program": "dft", "known_error": "In our tests on 74 crystals, none a known magnet or with a U, 83 quadrupole couplings lay typically 10% from the measured ones, but small ones can be far off, and in four salts with nearly degenerate d orbitals Fe's Mössbauer splittings were mostly 1.6 to 3 times too large."}, "notes": ["The gradients are for atoms at rest. Vzz is the tensor's principal value of largest size. A coupling is the size of eQVzz/h, for the isotope's tabulated quadrupole moment Q (Stone, IAEA, INDC(NDS)-0833, 2021). A site's number counts its element's sites in the structure's order.", "The gradients are those of the magnetic state, whose order, uneven filling of the orbitals or slight distortion can give a site a gradient or an asymmetry that the structure's symmetry forbids. Where it makes a site's atoms differ, the largest is given. An NQR line leaves out the hyperfine field of that order, which would split it.", "The remaining notes are on the crystal's structure and ground state.", "r²SCAN can give a metal moments that are too large, or that the real one lacks, and can choose the wrong order."], "caution": "Some of these results are doubtful; see the notes after them.", "values": {"sites": {"V": {"Vzz_1e21_V_per_m2": -0.88, "asymmetry": 0.58, "isotope": "51V", "quadrupole_coupling_size_MHz": 1.11, "highest_NQR_line_MHz": 0.23}, "Rh1": {"Vzz_1e21_V_per_m2": -2.93, "asymmetry": 0.91}, "Rh2": {"Vzz_1e21_V_per_m2": -4.01, "asymmetry": 0.64}, "Rh3": {"Vzz_1e21_V_per_m2": -3.49, "asymmetry": 0.64}, "Ga": {"Vzz_1e21_V_per_m2": 3.49, "asymmetry": 0.02, "Vzz_axis": "at 81° to its shortest bond (to Rh)", "isotope": "69Ga", "quadrupole_coupling_size_MHz": 14.4, "highest_NQR_line_MHz": 7.21}}}, "structure": {"cell": {"a": 5.325, "b": 10.498, "c": 3.879}, "sites": [["V", "4g", 0.1881, 0.1392, 0], ["Rh", "2b", 0, 0, 0.5], ["Rh", "4g", 0.2064, 0.3854, 0], ["Rh", "4h", 0.0563, 0.7461, 0.5], ["Ga", "2d", 0, 0.5, 0.5]], "relaxed_in": "r²SCAN", "starting_structure": "a calculated one from the Alexandria database"}, "ground_state": {"method": "r²SCAN", "program": "dft", "energy_above_hull_meV_per_atom": 17, "magnetic_order": "antiferromagnetic", "kind_of_order_is_decided_in_this_method": false}, "notes_on_the_results": {"notes": ["Among the atoms of Ga, Vzz lies along 2 different directions.", "By Löwdin's projections, Ga's p orbital along the axis of Vzz holds 0.84 electrons, and the two across it 0.87 each on average. These counts move charge from anions to cations, so they compare only between sites with like neighbours, and to about 0.03 electron. In our tests an imbalance of under 0.2 electron followed the gradient poorly.", "At V, Rh1, Rh2 and Rh3, a coarser mesh of k-points may change the gradient by up to a quarter, or by 0.04 × 10²¹ V/m² where it is small.", "Where the asymmetry is near 1, Vzz's sign and axis say little.", "The remaining notes are on the crystal's structure and ground state.", "The magnetic order is undecided, since the lowest states are too close to rank with confidence."]}, "run_times": {"this_property": ["r²SCAN single point with electric field gradients, 2 runs (32 atoms, spin-polarised): 64 s (120 k-points) and 2.4 min (240 k-points) on 16 vCPUs.", "r²SCAN single point (32 atoms, 210 k-points, spin-polarised): 3.3 min on 16 vCPUs (Intel Xeon).", "Together these used 1.8 vCPU-hours."]}}